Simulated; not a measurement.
{"formula": "InS", "space_group": "R3m", "property": "Seebeck coefficient against doping and temperature", "of": {"carriers": "holes"}, "method": {"name": "Boltzmann equation at a constant relaxation time, on r²SCAN's bands with spin–orbit coupling and without rVV10", "program": "The DFT code and BoltzTraP2 26.3.1", "known_error": "In our only tests with gaps over 1 eV in r²SCAN, on three oxides and TiCoSb, whose gaps reach 2.2 eV, it fell short of all 14 measured coefficients, typically by a third. Our checks add no k-points between the lines that a note describes, so a value can occasionally be off by several times what they show, above all where many bands cross near an edge, as in a supercell."}, "notes": ["Each mass is that of one parabolic band with as many holes and the same conductivity or Seebeck coefficient.", "The values without an axis are for grains of all orientations side by side.", "While one sign of carrier conducts, the coefficient depends on how the relaxation time changes with energy, and not on its length. The second set of values has scattering in proportion to the density of states, which in doped crystals missed measurements by more, nearly always falling short, and sometimes had the wrong sign.", "The highest power factor is sought among the dopings of 10¹⁷ to 10²¹ per cm³ that give the coefficient the carriers' own sign, and leave the Fermi level within 0.5 eV of the gap.", "Doping only moves the Fermi level in the static crystal's bands, which is crude at 10²¹ per cm³. Phonon drag and polarons are left out, and whether the crystal can be so doped or so heated isn't calculated.", "The remaining notes are on the crystal's structure and ground state.", "The gap in r²SCAN+rVV10 is typically 20 to 30% too narrow, by our tests."], "structure": {"cell": {"a": 3.869, "c": 24.354}, "sites": [["In", "3a", 0, 0, 0], ["In", "3a", 0, 0, 0.1146], ["S", "3a", 0, 0, 0.2853], ["S", "3a", 0, 0, 0.4959]], "relaxed_in": "r²SCAN+rVV10", "starting_structure": "a calculated one from the Open Quantum Materials Database"}, "values": {"net_doping_per_cm3": [1e+18, 1e+19, 1e+20, 1e+21], "seebeck_coefficient_microvolt_per_K": {"300 K": [465, 270, 103, 25], "600 K": [555, 358, 173, 50], "900 K": [609, 412, 221, 74]}, "seebeck_coefficient_with_scattering_by_density_of_states_microvolt_per_K": {"300 K": [417, 224, 68, 8], "600 K": [505, 308, 127, 18], "900 K": [550, 359, 170, 30]}, "seebeck_coefficient_by_axis_microvolt_per_K": {"a": {"300 K": [484, 289, 122, 36], "600 K": [584, 387, 201, 70], "900 K": [642, 447, 255, 102]}, "c": {"300 K": [462, 267, 100, 21], "600 K": [549, 352, 166, 42], "900 K": [600, 403, 212, 62]}}, "conductivity_over_relaxation_time_1e18_per_ohm_m_s": {"300 K": [0.066, 0.65, 5.7, 38], "600 K": [0.057, 0.56, 5.2, 37], "900 K": [0.05, 0.5, 4.8, 36]}, "conductivity_over_relaxation_time_by_axis_1e18_per_ohm_m_s": {"a": {"300 K": [0.014, 0.14, 1.4, 16], "600 K": [0.014, 0.14, 1.5, 16], "900 K": [0.015, 0.15, 1.5, 16]}, "c": {"300 K": [0.17, 1.7, 14, 81], "600 K": [0.14, 1.4, 13, 78], "900 K": [0.12, 1.2, 11, 74]}}, "undoped_seebeck_coefficient_microvolt_per_K": {"600 K": -418, "900 K": -289}, "undoped_seebeck_coefficient_with_scattering_by_density_of_states_microvolt_per_K": {"600 K": -994, "900 K": -672}, "undoped_seebeck_coefficient_by_axis_microvolt_per_K": {"a": {"600 K": -892, "900 K": -604}, "c": {"600 K": 31, "900 K": 29}}, "undoped_conductivity_over_relaxation_time_1e18_per_ohm_m_s": {"600 K": 2.3e-05, "900 K": 0.0022}, "undoped_conductivity_over_relaxation_time_by_axis_1e18_per_ohm_m_s": {"a": {"600 K": 1.6e-05, "900 K": 0.0016}, "c": {"600 K": 3.5e-05, "900 K": 0.0033}}, "undoped_carriers_of_each_sign_per_cm3": {"600 K": 120000000000000.0, "900 K": 1.3e+16}, "fermi_level_below_the_valence_band_top_eV": {"300 K": [-0.08, -0.01, 0.08, 0.36], "600 K": [-0.21, -0.09, 0.05, 0.36], "900 K": [-0.37, -0.19, 0.01, 0.34]}, "conductivity_mass_in_electron_masses": {"300 K": [0.43, 0.44, 0.49, 0.75], "600 K": [0.5, 0.5, 0.54, 0.77], "900 K": [0.56, 0.56, 0.59, 0.79]}, "seebeck_mass_in_electron_masses": {"300 K": [0.8, 0.8, 0.81, 0.84], "600 K": [0.81, 0.81, 0.81, 0.85], "900 K": [0.82, 0.82, 0.82, 0.86]}, "highest_power_factor_over_relaxation_time_1e10_W_per_m_K2_s": {"300 K": 6.6, "600 K": 16, "900 K": 26}, "doping_at_that_power_factor_per_cm3": {"300 K": 5e+19, "600 K": 1e+20, "900 K": 3e+20}, "seebeck_coefficient_at_that_power_factor_microvolt_per_K": {"300 K": 147, "600 K": 151, "900 K": 153}, "gap_of_these_bands_eV": 1.24}, "ground_state": {"method": "r²SCAN+rVV10", "program": "dft", "energy_above_hull_meV_per_atom": 14, "magnetic_order": "none"}, "notes_on_the_results": {"notes": ["The bands have a gap of 1.24 eV, against a gap of 1.24 eV without spin–orbit coupling.", "Within 0.3 eV of their top, the valence bands have maxima at the zone-boundary point k = (0, 0, 1.5) (one valley). Here k is in the reciprocal axes of the conventional cell. Valleys with a barrier of under 15 meV between them count as one. Where two bands cross, the interpolation can make the crossing look like a valley.", "The sums count the calculated bands' states within 1.2 eV of the band edges, with BoltzTraP2's limit on the Fermi function's argument (fd._FD_XMAX) set to 60. For the second set, our script finds the mean squared velocity at each energy in bins of 0.005 meV, on up to eight randomly shifted k-meshes.", "BoltzTraP2 interpolated the bands from 658 k-points that symmetry leaves distinct, and misses further points near the edges by about 1 meV. The crystal's lattice planes lie up to 8.1 Å apart, so each k-point near a band edge was put on a line of 12 across the zone, at right angles to those planes. As a check, the sums were repeated with lines of half as many, and with a Fourier series that is smoother from one line to the next, each time with other random shifts. That changes the given tables of Seebeck coefficients and conductivities by 1% or less, with a coefficient's size taken as at least 86 μV/K and at most 500.", "The undoped values hang on the gap, and the coefficient above all on the assumption that electrons and holes have the same relaxation time. At 600 and 900 K they hold only for a perfect crystal, since a real one's defects can outnumber so few carriers. At 300 K so few carriers cross the gap that they aren't given.", "The remaining notes are on the crystal's structure and ground state.", "The crystal lies 14 meV per atom above another structure of this formula, a measured one (COD 1540925) in space group Pnnm."]}, "run_times": {"this_property": ["r²SCAN single point, 2 runs (4 atoms): 6 s (100 k-points) and 9 s (432 k-points) on 4 vCPUs (AMD EPYC).", "r²SCAN single point with band energies, 2 runs (4 atoms, 100 k-points): 6 s (bands at 3 k-points) and 9 s (bands at 82 k-points) on 4 vCPUs (AMD EPYC).", "r²SCAN+SOC single point with band energies, 3 runs (4 atoms, 100 k-points): from 10 s (bands at 18 k-points) to 26 s (bands at 62 k-points) on 4 vCPUs (Intel Xeon), summing to 56 s.", "r²SCAN+SOC single point with band energies (4 atoms, 100 k-points, bands at 96 k-points): 11 s on 16 vCPUs (Intel Xeon).", "r²SCAN+SOC single point with band energies, 2 runs (4 atoms, 100 k-points): 88 s (bands at 235 k-points) and 92 s (bands at 236 k-points) on 4 vCPUs (Intel Xeon).", "BoltzTraP2, band interpolation and Boltzmann transport, 3 runs (4 atoms, 6 bands): from 22 s to 55 s (both of those: 658 irreducible k-points) on 4 vCPUs (AMD EPYC), summing to 2.0 min.", "BoltzTraP2, band interpolation and search for valleys (4 atoms, 6 bands, 193 irreducible k-points): 13 s on 4 vCPUs (AMD EPYC).", "Together these used 30 vCPU-minutes."]}}